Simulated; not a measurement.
{"subject": "Diffusion of one Co adatom on Ru(0001) with a quarter monolayer of C", "series": ["Adatoms on Ru(0001) with a quarter monolayer of C, in which the adatom changes", "Co adatoms on Ru(0001), with a quarter monolayer of an adsorbate, in which the adsorbate changes"], "substrate": "The cell has Ru₆₄C₄ and one adatom, in 10.79 × 10.79 Å at 60°, and is 23.2 Å high. It was cut from the hcp crystal (a = 2.697 Å in r²SCAN+rVV10, and r²SCAN+rVV10's c/a of 1.577), with close-packed rows along x, and its lowest 32 atoms are held. The added element's arrangement is a chosen model, p(2×2) and begun in the hcp hollows, and wasn't compared with others, such as mixed, clustered or misfitted ones. The clean slab was relaxed in each semilocal method, also from one random shake, which found nothing lower by over 0.02 eV. No other reconstruction was tried, whatever the real face does.", "method": {"r²SCAN+rVV10": "Plane-wave PAW in the DFT code, with a cutoff of 510 eV (the middle of a smooth one), 3 × 3 k-points centred on Γ, Gaussian smearing of 0.15 eV extrapolated to zero, and a dipole correction. Spin is collinear, with a free moment. Each site and saddle is converged to 0.03 eV/Å on DFT's own forces, and each saddle's DFT curvature along its path is negative or nearly zero, unless a doubt says otherwise. Forces had an SCF tolerance of 1e-6 eV an atom, which is looser than the default. Each energy had the default, and the program's search for lower electronic states.", "PBEsol": "Converged in the same way at its own lattice constant (-0.2%), with a cutoff of 420 eV. Its points began at r²SCAN+rVV10's, and it had no search of its own for other sites or paths.", "RPBE": "Converged in the same way at its own lattice constant (+1.4%), with a cutoff of 420 eV. Its points began at r²SCAN+rVV10's, and it had no search of its own for other sites or paths.", "search": "The learned potential PET-OMat-S v1.0.0, corrected to this case's 23 r²SCAN+rVV10 points, proposed the structures. From 10 unlike places it found 3 sites and traced 6 paths between sites. Exchange with the surface's atoms isn't covered. Every energy here is DFT's, but which sites a saddle joins, and the stability of each point in other directions, rest on that corrected potential.", "left_out": "The energies have no zero-point or thermal part, and no spin–orbit coupling. The cell is neutral, and the surface has no defects but those named."}, "known_errors": ["No measurement on a strained, capped, alloyed or partly covered metal was compared. Against 87 measured barriers on flat faces, mostly of metals, r²SCAN+rVV10's median error is 26% (0.08 eV), more often too high than too low, which misses our mark of 20%. Between cases that share an adatom or a substrate and differ by over 0.1 eV, it has the right order in 169 of 186 pairs, with a mean error of 47% of the mean difference. The measurements have errors too, and those of different laboratories sometimes differ severalfold. On the 67 that all three have, the median errors are 25% in r²SCAN+rVV10, 26% in PBEsol and 19% in RPBE.", "Against 26 measured adsorption energies of metal atoms, nearly all on metals, r²SCAN+rVV10's median error is 26% (0.53 eV; always guessing the measured median gives 15%), and it binds too strongly in 21. That misses our mark of 10%.", "A harder search from other starts, begun on another potential, was made for 24 random cases of this sort. It changed none of 31 barriers by over 0.03 eV, and 2 more had a value in only one of the searches. Rearranged structures are only met by chance, and it met one over 0.1 eV below the usual search's lowest in 1 of those cases. In one its lowest site was 1.6 eV (20%) higher.", "In 15 random cases on flat metals, two more layers with a finer k-mesh and more vacuum changed barriers by a mean of 0.01 eV (2% of their mean size) and at most 0.03 eV, and adsorption energies by a mean of 0.04 eV (1% or less of their mean size) and at most 0.14 eV. In 1 case the larger cell gave no barrier. In one more the two cells' lowest sites were unlike structures, 2.8 eV apart.", "In 11 random cases on flat metals, a wider cell changed barriers by a mean of 0.01 eV (3% of their mean size) and at most 0.07 eV, and adsorption energies by a mean of 0.04 eV (1% of their mean size) and at most 0.11 eV. In one more the two cells' lowest sites were unlike structures, 1.1 eV apart."], "meanings": "An adsorption energy is from the clean slab and the free atom, and is negative where the atom binds. A barrier for hopping is the highest saddle on the lowest route that was found from the adatom's lowest site to a copy of it, less that site's energy. A structure counts as rearranged, and not as a site, if an atom of the slab has left its place, or if the adatom lies over 2 Å below where it would touch the slab from above (by covalent radii). The capping C isn't counted in that height, so a site may lie between the caps or under them. At a site the C may have moved to the next hollow, but not off the slab.", "doubts": ["Some of these results are doubtful; see the notes after them."], "energies_eV": {"barrier for hopping, in the easiest direction": {"r²SCAN+rVV10": 0.448, "PBEsol": 0.822, "RPBE": 0.634}, "adsorption energy": {"r²SCAN+rVV10": -4.022, "PBEsol": -4.82, "RPBE": -3.518}}, "agreement_between_methods": ["The barrier for hopping spans 0.374 eV among these 3 methods, or 59% of their mean size.", "The adsorption energy spans 1.302 eV among these 3 methods, or 32% of their mean size.", "They agree on the sign of each energy that more than one of them gives."], "rates_per_second": {"about": "At 25, 100, 250 and 400 °C, for crossing one copy of that saddle from the site that its barrier counts from, by transition-state theory with no tunnelling or recrossing. Every method takes r²SCAN+rVV10's prefactors, which treat the adatom alone, on a held slab, as a quantum harmonic oscillator. The prefactors haven't been checked against measurements, and an error of 0.1 eV in a barrier changes a rate 49-fold at 25 °C and 5.6-fold at 400 °C.", "hopping, in the easiest direction": {"prefactor": "4.5e12, 4.5e12, 4.4e12, 4.4e12 (from vibrations of 2.4, 4.6 and 7.3 THz at the site, and 2.8 and 6.4 THz across the saddle)", "r²SCAN+rVV10": "1.2e5, 4.0e6, 2.1e8, 1.9e9", "PBEsol": "5.8e-2, 3.5e1, 5.3e4, 3.1e6", "RPBE": "8.7e1, 1.2e4, 3.4e6, 7.9e7", "fastest_over_slowest": "2.1e6, 1.1e5, 4.0e3, 6.3e2"}}, "routes_in_r²SCAN+rVV10": {"barrier for hopping, in the easiest direction": "Routes of this height span the whole plane. On the corrected potential one of them has 3 moves, of 2.4, 2.4 and 0.6 Å, and advances by (-2.7, -4.7) Å."}, "sites_and_saddles_in_r²SCAN+rVV10": {"lowest site": {"place": "0.3 Å from an fcc hollow (above no atom of the second layer)", "nearest_neighbours_A": "1 C at 1.89, 1 Ru at 2.47, 1 Ru at 2.49, 1 Ru at 2.72", "height_over_the_clean_slab's_outermost_atom_A": 0.93, "most_displaced_atom_of_the_slab": "C, by 0.13 Å", "adatom's_Bader_charge_e": 0.51, "adatom's_Hirshfeld_moment_muB": 2.04, "cell's_moment_muB": 3.61, "change_in_the_work_function_eV": -0.66, "atoms_around_the_adatom_A": "Co 0.00 0.00 0.00; C -1.32 -1.08 -0.80; Ru -1.35 0.53 -1.99; Ru 1.38 0.46 -2.03; Ru 0.08 -1.90 -1.95; Ru -0.03 2.76 -1.91; Ru 2.66 -1.90 -1.94; Ru -2.72 -1.89 -1.93; C 1.38 3.60 -0.92"}, "saddle of the hop": {"energy_over_the_lowest_site_eV": 0.448, "place": "a bridge", "nearest_neighbours_A": "2 Ru at 2.41, 1 Ru at 2.87", "height_over_the_clean_slab's_outermost_atom_A": 0.97, "most_displaced_atom_of_the_slab": "C, by 0.04 Å", "adatom's_Bader_charge_e": 0.41, "adatom's_Hirshfeld_moment_muB": 2.16, "cell's_moment_muB": 4.22, "change_in_the_work_function_eV": -0.77, "adatom's_rough_share_of_the_motion_along_the_path": 0.98, "atoms_around_the_adatom_A": "Co 0.00 0.00 0.00; Ru 1.32 0.13 -2.01; Ru -1.32 0.13 -2.01; Ru 0.00 -2.11 -1.95; C 2.73 0.94 -0.94; C -2.73 0.94 -0.94; Ru 0.00 2.49 -2.06; C 0.00 -3.75 -0.95; Ru 2.70 -2.19 -2.07; Ru -2.70 -2.19 -2.07"}, "other site 1": {"energy_over_the_lowest_site_eV": 0.369, "place": "an fcc hollow (above no atom of the second layer)", "nearest_neighbours_A": "3 Ru at 2.47", "height_over_the_clean_slab's_outermost_atom_A": 0.95, "most_displaced_atom_of_the_slab": "C, by 0.05 Å", "adatom's_Bader_charge_e": 0.39, "adatom's_Hirshfeld_moment_muB": -2.13, "cell's_moment_muB": 0.25, "change_in_the_work_function_eV": -0.74, "atoms_around_the_adatom_A": "Co 0.00 0.00 0.00; Ru 0.00 -1.52 -1.95; Ru -1.31 0.76 -1.95; Ru 1.31 0.76 -1.95; C 2.73 1.58 -0.92; C 0.00 -3.16 -0.92; C -2.74 1.58 -0.92; Ru 2.70 -1.56 -2.05; Ru -2.70 -1.56 -2.05; Ru 0.00 3.12 -2.05"}}, "clean_surface": {"work_function_eV": {"r²SCAN+rVV10": 5.55, "PBEsol": 5.54, "RPBE": 5.29}, "top_layer's_d_band_centre_from_the_Fermi_level_eV": {"r²SCAN+rVV10": {"Ru": -1.65}}}, "free_atom": {"moment_muB": {"r²SCAN+rVV10": 3.0, "PBEsol": 3.0, "RPBE": 3.0}}, "notes_on_the_results": {"doubts": ["For the other site 1, the program warned in r²SCAN+rVV10 of cancelled moments."]}, "run_times": ["r²SCAN+rVV10 relaxation of a bulk metal in the DFT code (2 atoms): 12 s on 8 vCPUs (AMD EPYC).", "r²SCAN+rVV10 relaxation of a clean slab (68 atoms): 675 s on 16 vCPUs (AMD EPYC).", "search for sites and paths on the learned potential PET-OMat-S v1.0.0 (69 atoms): 73 s on 8 vCPUs (AMD EPYC).", "r²SCAN+rVV10 single points that steer the search in the DFT code, 6 runs (69 atoms): 443 to 1,217 s each on 16 vCPUs (AMD EPYC, AMD EPYC 9755, Intel Xeon, Intel Xeon 6975P-C).", "search for sites and paths on the learned potential PET-OMat-S v1.0.0, corrected to the DFT points so far, 4 runs (69 atoms): 134 to 342 s each on 8 vCPUs (AMD EPYC, Intel Xeon).", "r²SCAN+rVV10 points that settle a minimum, and its search for lower states, in the DFT code, 2 runs (69 atoms): 1,689 to 3,528 s each on 16 vCPUs (AMD EPYC, Intel Xeon).", "r²SCAN+rVV10 points that settle a saddle, and its search for lower states, in the DFT code, 2 runs (69 atoms): 1,843 to 2,003 s each on 16 vCPUs (Intel Xeon).", "r²SCAN+rVV10 single point of a clean slab, with the search for lower states, in the DFT code (68 atoms): 1,075 s on 16 vCPUs (AMD EPYC).", "r²SCAN+rVV10 states of a free atom in the DFT code (1 atoms): 152 s on 8 vCPUs (AMD EPYC).", "r²SCAN+rVV10 single points for the adatom's vibrations in the DFT code, 2 runs (69 atoms): 895 to 4,269 s each on 16 vCPUs (AMD EPYC, Intel Xeon).", "PBEsol relaxation of a bulk metal in the DFT code (2 atoms): 8 s on 8 vCPUs (AMD EPYC).", "PBEsol relaxation of a clean slab, 2 runs (68 atoms): 26 to 266 s each on 16 vCPUs (AMD EPYC).", "PBEsol single point of a clean slab, with the search for lower states, in the DFT code (68 atoms): 239 s on 16 vCPUs (AMD EPYC).", "PBEsol states of a free atom in the DFT code (1 atoms): 26 s on 8 vCPUs (AMD EPYC).", "PBEsol points that settle a minimum, and its search for lower states, in the DFT code (69 atoms): 347 s on 16 vCPUs (Intel Xeon).", "PBEsol points that settle a saddle, and its search for lower states, in the DFT code, 2 runs (69 atoms): 277 to 1,256 s each on 16 vCPUs (AMD EPYC, Intel Xeon).", "RPBE relaxation of a bulk metal in the DFT code (2 atoms): 8 s on 8 vCPUs (AMD EPYC).", "RPBE relaxation of a clean slab, 2 runs (68 atoms): 34 to 379 s each on 16 vCPUs (AMD EPYC).", "RPBE single point of a clean slab, with the search for lower states, in the DFT code (68 atoms): 320 s on 16 vCPUs (AMD EPYC).", "RPBE states of a free atom in the DFT code (1 atoms): 30 s on 8 vCPUs (AMD EPYC).", "RPBE points that settle a minimum, and its search for lower states, in the DFT code (69 atoms): 561 s on 16 vCPUs (AMD EPYC).", "RPBE points that settle a saddle, and its search for lower states, in the DFT code, 2 runs (69 atoms): 371 to 424 s each on 16 vCPUs (AMD EPYC)."]}